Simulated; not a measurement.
{"formula": "Pt2Cu3Zn3", "space_group": "Pmmm", "property": "electric field gradients and quadrupole couplings", "method": {"name": "r²SCAN", "program": "dft", "known_error": "These runs use's own PAW data, which differ from the ground state's."}, "notes": ["The gradients are for atoms at rest. Vzz is the tensor's principal value of largest size. A coupling is the size of eQVzz/h, for the isotope's tabulated quadrupole moment Q (Stone, IAEA, INDC(NDS)-0833, 2021). A site's number counts its element's sites in the structure's order.", "Spin–orbit coupling is left out, which can move the gradients at and beside Pt. In our tests it moved some heavy elements' by next to nothing, and Bi's in Bi₂Se₃ by over half.", "We haven't compared a gradient at Pt with measurement, so the known error doesn't cover it."], "caution": "Some of these results are doubtful; see the notes after them.", "values": {"sites": {"Pt": {"Vzz_1e21_V_per_m2": 6.39, "asymmetry": 0.95, "Vzz_axis": "along c"}, "Cu1": {"Vzz_1e21_V_per_m2": 3.85, "asymmetry": 0.57, "isotope": "63Cu", "quadrupole_coupling_size_MHz": 20.5, "highest_NQR_line_MHz": 10.8}, "Cu2": {"Vzz_1e21_V_per_m2": 4.37, "asymmetry": 0.3, "isotope": "63Cu", "quadrupole_coupling_size_MHz": 23.2, "highest_NQR_line_MHz": 11.8}, "Zn1": {"Vzz_1e21_V_per_m2": 3.94, "asymmetry": 0.08, "isotope": "67Zn", "quadrupole_coupling_size_MHz": 11.6, "highest_NQR_line_MHz": 3.48}, "Zn2": {"Vzz_1e21_V_per_m2": 4.85, "asymmetry": 0.27, "isotope": "67Zn", "quadrupole_coupling_size_MHz": 14.3, "highest_NQR_line_MHz": 4.23}, "Zn3": {"Vzz_1e21_V_per_m2": 5.15, "asymmetry": 0.38, "isotope": "67Zn", "quadrupole_coupling_size_MHz": 15.2, "highest_NQR_line_MHz": 4.44}}}, "structure": {"cell": {"a": 3.766, "b": 3.79, "c": 7.359}, "sites": [["Pt", "2q", 0, 0, 0.2507], ["Cu", "1e", 0, 0.5, 0], ["Cu", "2t", 0.5, 0.5, 0.246], ["Zn", "1b", 0.5, 0, 0], ["Zn", "1d", 0.5, 0, 0.5], ["Zn", "1g", 0, 0.5, 0.5]], "relaxed_in": "r²SCAN", "starting_structure": "a calculated one from the Alexandria database"}, "ground_state": {"method": "r²SCAN", "program": "dft", "energy_above_hull_meV_per_atom": 8, "magnetic_order": "none"}, "notes_on_the_results": {"notes": ["By Löwdin's projections in the DFT code, Pt's d orbitals hold 9.34 electrons, and dxy + dx²−y² − (dxz + dyz)/2 − dz² is 0.00, with z along the axis of Vzz. These counts move charge from anions to cations, so they compare only between sites with like neighbours, and to about 0.03 electron. A positive imbalance makes Vzz more positive, but uneven p orbitals, which aren't counted, often outweigh it.", "The gradient at Pt is what is left of large parts that cancel.", "At Cu1, Cu2, Zn1, Zn2 and Zn3, a coarser mesh of k-points may change the gradient by up to a quarter, or by 0.04 × 10²¹ V/m² where it is small.", "Where the asymmetry is near 1, Vzz's sign and axis say little."]}, "run_times": {"this_property": ["r²SCAN single point with electric field gradients (8 atoms, 3,600 k-points): 1.8 min on 4 vCPUs (Intel Xeon).", "r²SCAN single point with electric field gradients on a coarser k-mesh as a check (8 atoms, 1,728 k-points): 99 s on 4 vCPUs (Intel Xeon).", "r²SCAN single point (8 atoms, 810 k-points): 37 s on 4 vCPUs (AMD EPYC).", "Together these used 16 vCPU-minutes."]}}